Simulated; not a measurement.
{"formula": "C10H20CdN10O10", "space_group": "P-1", "property": "Bader charges", "method": {"name": "r²SCAN+rVV10, with Bader's analysis of the density", "program": "our DFT code", "known_error": "In our tests on over 100 crystals, our DFT code's and VASP's mean charges of an element differed by 0.01 e in the median, and by about 0.3 e at most, in perchlorates, where our DFT code's match a calculation with all the electrons."}, "notes": ["Sites are numbered by element in the order of the structure's list, and are given only where an element's atoms differ by 0.05 e or more.", "A Bader charge is not an oxidation state: in a salt it's usually smaller, and in an alloy it also counts how the atoms share the space.", "Our own script averages the atoms' charges, and gives any maximum of the density on a bond between two like atoms of a non-metal or metalloid to those atoms.", "The remaining notes are on the crystal's structure and ground state.", "In a crystal of molecules, the gap in r²SCAN+rVV10 was typically 35 to 45% narrower than by G₀W₀ in our tests."], "values": {"mean_charges_e": {"Cd": 1.45, "C": 1.04, "O": -1.26, "N": -0.85, "H": 0.46}, "charges_of_unlike_sites_e": {"C1": 0.49, "C2": 0.99, "C3": 1.47, "C4": 0.31, "C5": 1.97, "N1": -0.16, "N2": -0.7, "N3": -0.76, "N4": -1.33, "N5": -1.3, "H1": 0.63, "H2": 0.63, "H3": 0.63, "H4": 0.63, "H5": 0.06, "H6": 0.11, "H7": 0.64, "H8": 0.64, "H9": 0.53, "H10": 0.08}, "mean_basin_volumes_Å3": {"Cd": 14.6, "C": 6.6, "O": 18.6, "N": 12.9, "H": 3.2}}, "structure": {"cell": {"a": 6.579, "b": 8.61, "c": 8.963, "alpha": 87.28, "beta": 66.52, "gamma": 88.93}, "sites": [["Cd", "1a", 0, 0, 0], ["C", "2i", 0.2324, 0.6383, 0.4889], ["C", "2i", 0.2448, 0.4798, 0.5208], ["C", "2i", 0.3172, 0.7032, 0.3265], ["C", "2i", 0.3406, 0.2097, 0.4357], ["C", "2i", 0.4101, 0.4318, 0.2415], ["O", "2i", 0.0351, 0.9994, 0.7367], ["O", "2i", 0.1028, 0.2582, 0.957], ["O", "2i", 0.3209, 0.8422, 0.2836], ["O", "2i", 0.3627, 0.949, 0.918], ["O", "2i", 0.4835, 0.3442, 0.1265], ["N", "2i", 0.0889, 0.5915, 0.7471], ["N", "2i", 0.1329, 0.7041, 0.6347], ["N", "2i", 0.1555, 0.4512, 0.6818], ["N", "2i", 0.3357, 0.3765, 0.3999], ["N", "2i", 0.4011, 0.5899, 0.2132], ["H", "2i", 0.0375, 0.3273, 0.0485], ["H", "2i", 0.0636, 0.894, 0.692], ["H", "2i", 0.0932, 0.9557, 0.2778], ["H", "2i", 0.1139, 0.3169, 0.8573], ["H", "2i", 0.2273, 0.1496, 0.3964], ["H", "2i", 0.2872, 0.1903, 0.5663], ["H", "2i", 0.4323, 0.8471, 0.8913], ["H", "2i", 0.4729, 0.0291, 0.8625], ["H", "2i", 0.459, 0.6239, 0.092], ["H", "2i", 0.5077, 0.165, 0.3732]], "relaxed_in": "r²SCAN+rVV10", "starting_structure": "a measured one from the Crystallography Open Database"}, "ground_state": {"method": "r²SCAN+rVV10", "program": "our DFT code", "energy_above_hull_meV_per_atom": 149, "magnetic_order": "none"}, "notes_on_the_results": {"notes": ["The remaining notes are on the crystal's structure and ground state.", "Its volume ends 5% smaller than in the measured structure from which it began. The calculation leaves out thermal and zero-point expansion."]}, "run_times": {"this_property": ["Our DFT code, r²SCAN+rVV10 single point with Bader charges (51 atoms, 90 k-points): 35 s on 16 vCPUs (AMD EPYC)."]}}